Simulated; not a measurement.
{"formula": "Cu2ZnSiTeS3", "space_group": "Cm", "property": "electric field gradients and quadrupole couplings", "method": {"name": "r²SCAN", "program": "dft", "known_error": "In our tests on 74 crystals, 83 quadrupole couplings of various elements lay typically 10% from the measured ones, and within 25% four times in five, though small ones can be far off."}, "notes": ["The gradients are for atoms at rest. Vzz is the tensor's principal value of largest size. A coupling is the size of eQVzz/h, for the isotope's tabulated quadrupole moment Q (Stone, IAEA, INDC(NDS)-0833, 2021). A site's number counts its element's sites in the structure's order.", "Spin–orbit coupling is left out, which can move the gradients at and beside Te. In our tests it moved some heavy elements' by next to nothing, and Bi's in Bi₂Se₃ by over half.", "The remaining notes are on the crystal's structure and ground state.", "r²SCAN puts Cu's and Ag's filled d levels too high, so such a compound's gap is typically 0.6 to 1.1 eV too narrow, and can close."], "caution": "Some of these results are doubtful; see the notes after them.", "values": {"sites": {"Cu": {"Vzz_1e21_V_per_m2": 2.14, "asymmetry": 0.62, "Vzz_axis": "at 86° to its shortest bond (to S)", "isotope": "63Cu", "quadrupole_coupling_size_MHz": 11.4, "highest_NQR_line_MHz": 6.05}, "Zn": {"Vzz_1e21_V_per_m2": 2.77, "asymmetry": 0.4, "isotope": "67Zn", "quadrupole_coupling_size_MHz": 8.16, "highest_NQR_line_MHz": 2.38}, "Si": {"Vzz_1e21_V_per_m2": -0.22, "asymmetry": 0.61}, "Te": {"Vzz_1e21_V_per_m2": 40.6, "asymmetry": 0.59}, "S1": {"Vzz_1e21_V_per_m2": 9.94, "asymmetry": 0.95, "isotope": "33S", "quadrupole_coupling_size_MHz": 16.7, "highest_NQR_line_MHz": 9.52}, "S2": {"Vzz_1e21_V_per_m2": 9.93, "asymmetry": 0.17, "isotope": "33S", "quadrupole_coupling_size_MHz": 16.7, "highest_NQR_line_MHz": 8.37}}}, "structure": {"cell": {"a": 7.723, "b": 7.565, "c": 6.612, "beta": 124.77}, "sites": [["Cu", "4b", 0, 0.2187, 0], ["Zn", "2a", 0.4912, 0, 0.46], ["Si", "2a", 0.9632, 0, 0.4617], ["Te", "2a", 0.3554, 0, 0.7403], ["S", "2a", 0.8618, 0, 0.7052], ["S", "4b", 0.3581, 0.2681, 0.2246]], "relaxed_in": "r²SCAN", "starting_structure": "a calculated one from the Open Quantum Materials Database"}, "ground_state": {"method": "r²SCAN", "program": "dft", "energy_above_hull_meV_per_atom": 50, "magnetic_order": "none"}, "notes_on_the_results": {"notes": ["By Löwdin's projections, Cu's d orbitals hold 9.83 electrons, and dxy + dx²−y² − (dxz + dyz)/2 − dz² is −0.01, with z along the axis of Vzz. These counts move charge from anions to cations, so they compare only between sites with like neighbours, and to about 0.03 electron. A positive imbalance makes Vzz more positive, but uneven p orbitals, which aren't counted, often outweigh it.", "Where the asymmetry is near 1, Vzz's sign and axis say little."]}, "run_times": {"this_property": ["r²SCAN single point with electric field gradients (8 atoms, 245 k-points): 21 s on 4 vCPUs (AMD EPYC).", "r²SCAN single point (8 atoms, 245 k-points): 31 s on 4 vCPUs (AMD EPYC).", "Together these used 3.5 vCPU-minutes."]}}